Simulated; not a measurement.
{"formula": "NiMn2SnO6", "space_group": "P1", "property": "refractive index and optical absorption", "method": {"name": "r²SCAN+U by independent particles, moved to HSE06's gap, without excitons, local fields, phonons or spin–orbit coupling", "program": "dft", "known_error": "We have no test on magnets, and in our tests on 54 other crystals with direct gaps over 1.2 eV, it missed the refractive index measured below the gap by 3% on average."}, "notes": ["HSE06 can hold up moments and open a false gap in a compound that is really a metal, as many with one d electron or a mixed valence are.", "The onsets share the error of HSE06's gap. In our tests on 44 magnetic insulators of 3d metals, HSE06 missed the measured gap, mostly an edge of absorption, by 0.7 eV on average, and was usually too wide.", "Coordinates of k are in the reciprocal axes of the conventional cell.", "The remaining notes are on the crystal's structure and ground state.", "In our tests on oxides, the gap in r²SCAN with a U missed measured ones by 0.5 eV on average, and was about as often too wide as too narrow.", "r²SCAN+U can choose the wrong magnetic order, or give one to a crystal that really has none."], "caution": "Some of these results are doubtful; see the notes after them.", "structure": {"cell": {"a": 5.125, "b": 5.17, "c": 5.452, "alpha": 64.54, "beta": 62.16, "gamma": 60.52}, "sites": [["Ni", "1a", 0, 0, 0], ["Mn", "1a", 0.2953, 0.2949, 0.1045], ["Mn", "1a", 0.7938, 0.7975, 0.6083], ["Sn", "1a", 0.4953, 0.5005, 0.4967], ["O", "1a", 0.0957, 0.3987, 0.8289], ["O", "1a", 0.176, 0.8916, 0.3312], ["O", "1a", 0.4187, 0.7098, 0.7952], ["O", "1a", 0.5737, 0.2081, 0.2957], ["O", "1a", 0.6876, 0.0957, 0.8051], ["O", "1a", 0.9026, 0.5869, 0.3128]], "relaxed_in": "r²SCAN+U (U = 2.4 eV on Ni and 1.7 eV on Mn)", "starting_structure": "a calculated one from the Alexandria database"}, "values": {"refractive_index_at_long_wavelengths": 2.37, "electronic_permittivity": 5.6, "refractive_index_at_589_nm": 2.64, "refractive_index_at_589_nm_by_polarisation": {"at 35° from b": 2.36, "at 45° from c": 2.57, "at 17° from a": 2.97}, "birefringence_at_long_wavelengths": 0.207, "birefringence_at_589_nm": 0.611, "abbe_number": null, "onset_of_direct_absorption_at_1_per_μm_eV": 1.82, "onset_above_band_gap_eV": 0.01, "onset_of_direct_absorption_at_10_per_μm_eV": 2.49, "direct_absorption_at_589_nm_per_μm": 7.1, "efficiency_of_an_ideal_solar_cell_0.5_μm_thick_by_direct_absorption_percent": 26.4}, "ground_state": {"method": "r²SCAN+U", "program": "dft", "energy_above_hull_meV_per_atom": 69, "magnetic_order": "ferrimagnetic"}, "notes_on_the_results": {"notes": ["Every transition is moved up by 1.39 eV, which makes the least direct gap 1.82 eV, as in HSE06. That is also its band gap, to within 0.02 eV.", "The transition across r²SCAN+U's least direct gap, at a point near k = (0.71, 0.36, 0.36), is weak: its Kane energy 2|p|²/m is 0.19 eV, as a mean over polarisations. No transition at that point up to 3.0 eV higher has a mean Kane energy of 1 eV.", "Some polarisation reaches 1 per μm at 1.82 eV, and at 2.01 eV all of them do, a spread of 0.19 eV. The first polarisation lies at 56° from c and the last at 53° from c, 88° apart.", "Up to 9 eV, the mean ε₂, smoothed, has peaks of 4.9 at 3.0 eV, 2.0 at 4.1 eV, 3.0 at 5.0 eV and 4.6 at 6.6 eV.", "Light of 589 nm lies above the direct gap, so the index there is the real part of a complex one, which we haven't tested and which can change fast with the wavelength. The mean index rises by 0.0251 from 656 to 486 nm, for an Abbe number of 65.3, which doesn't count, since the crystal absorbs at or near those wavelengths.", "Sunlight (AM1.5G) offers 19.2 mA/cm² above the band gap of 1.82 eV, of which a film 500 nm thick on a mirror, with no reflection at its front, absorbs 18.9. With only the radiative loss of a perfect absorber with that gap, a film's efficiency would be 26.4%. That is as uncertain as the absorption near the edge.", "The shift exceeds the gap that it corrects, so the strength of the absorption near the edge is uncertain. Where that absorption is strong, the index is uncertain too, even at long wavelengths. In a magnet one shift for all transitions is crude, and those within an ion's own shell, which colour many such crystals, are missing."]}, "run_times": {"this_property": ["HSE06 single point with band energies (10 atoms, 4×4×4 k-mesh, bands at 3 k-points, spin-polarised): 52 s on 16 vCPUs (AMD EPYC).", "r²SCAN+U single point with independent-particle optics, 2 runs (10 atoms, 392 k-points, spin-polarised): 98 s (1 k-point for the optics, 27 empty bands) and 8.4 min (41 empty bands) on 16 vCPUs (AMD EPYC).", "Together these used 2.9 vCPU-hours."]}}